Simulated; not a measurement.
{"formula": "Ba3FeGe5O14", "space_group": "C2", "property": "electric field gradients and quadrupole couplings", "method": {"name": "r²SCAN+U (U = 2.5 eV on Fe)", "program": "dft", "known_error": "In our tests on 74 crystals, none a known magnet or with a U, 83 quadrupole couplings lay typically 10% from the measured ones, but small ones can be far off, and in four salts with nearly degenerate d orbitals Fe's Mössbauer splittings were mostly 1.6 to 3 times too large."}, "notes": ["The gradients are for atoms at rest. Vzz is the tensor's principal value of largest size. A coupling is the size of eQVzz/h, for the isotope's tabulated quadrupole moment Q (Stone, IAEA, INDC(NDS)-0833, 2021). A site's number counts its element's sites in the structure's order.", "The gradients are those of the magnetic state, whose order, uneven filling of the orbitals or slight distortion can give a site a gradient or an asymmetry that the structure's symmetry forbids. Where it makes a site's atoms differ, the largest is given. An NQR line leaves out the hyperfine field of that order, which would split it.", "The remaining notes are on the crystal's structure and ground state.", "The crystal's structure is within 0.1 Å of space group P321.", "In our tests on oxides, the gap in r²SCAN with a U missed measured ones by 0.5 eV on average, and was about as often too wide as too narrow.", "r²SCAN+U can choose the wrong magnetic order, or give one to a crystal that really has none.", "With a U, an order of the d orbitals can distort a crystal far more than it really does."], "caution": "The crystal's structure or ground state is in some doubt; see the notes after the results.", "structure": {"cell": {"a": 14.753, "b": 8.487, "c": 5.372, "beta": 90.23}, "sites": [["Ba", "2a", 0, 0, 0], ["Ba", "4c", 0.2061, 0.3806, 0.9998], ["Fe", "2a", 0, 0.5851, 0], ["Ge", "2b", 0, 0.3392, 0.5], ["Ge", "4c", 0.1251, 0.7109, 0.4986], ["Ge", "4c", 0.1664, 0.0871, 0.5052], ["O", "4c", 0.0558, 0.7566, 0.2519], ["O", "4c", 0.0578, 0.4178, 0.2527], ["O", "4c", 0.0797, 0.2006, 0.6489], ["O", "4c", 0.1141, 0.5817, 0.7412], ["O", "4c", 0.153, 0.8996, 0.6492], ["O", "4c", 0.1665, 0.0866, 0.1884], ["O", "4c", 0.2336, 0.661, 0.3494]], "relaxed_in": "r²SCAN+U (U = 2.5 eV on Fe)", "starting_structure": "a calculated one from the Materials Project"}, "values": {"sites": {"Ba1": {"Vzz_1e21_V_per_m2": 8.88, "asymmetry": 0.64, "isotope": "137Ba", "quadrupole_coupling_size_MHz": 50.7, "highest_NQR_line_MHz": 27.0}, "Ba2": {"Vzz_1e21_V_per_m2": 8.45, "asymmetry": 0.65, "isotope": "137Ba", "quadrupole_coupling_size_MHz": 48.2, "highest_NQR_line_MHz": 25.7}, "Fe": {"Vzz_1e21_V_per_m2": 18.0, "asymmetry": 0.05}, "Ge1": {"Vzz_1e21_V_per_m2": -17.8, "asymmetry": 0.36, "isotope": "73Ge", "quadrupole_coupling_size_MHz": 84.3, "highest_NQR_line_MHz": 13.9}, "Ge2": {"Vzz_1e21_V_per_m2": -17.6, "asymmetry": 0.37, "isotope": "73Ge", "quadrupole_coupling_size_MHz": 83.5, "highest_NQR_line_MHz": 13.8}, "Ge3": {"Vzz_1e21_V_per_m2": -8.13, "asymmetry": 0.01, "isotope": "73Ge", "quadrupole_coupling_size_MHz": 38.5, "highest_NQR_line_MHz": 6.42}, "O1": {"Vzz_1e21_V_per_m2": 11.0, "asymmetry": 0.14, "Vzz_axis": "towards a neighbouring Ge", "isotope": "17O", "quadrupole_coupling_size_MHz": 6.8, "highest_NQR_line_MHz": 2.03}, "O2": {"Vzz_1e21_V_per_m2": 11.1, "asymmetry": 0.1, "Vzz_axis": "towards a neighbouring Ge", "isotope": "17O", "quadrupole_coupling_size_MHz": 6.86, "highest_NQR_line_MHz": 2.05}, "O3": {"Vzz_1e21_V_per_m2": 10.2, "asymmetry": 0.48, "Vzz_axis": "at 22° to its shortest bond (to Ge)", "isotope": "17O", "quadrupole_coupling_size_MHz": 6.29, "highest_NQR_line_MHz": 1.81}, "O4": {"Vzz_1e21_V_per_m2": 11.0, "asymmetry": 0.09, "Vzz_axis": "towards a neighbouring Ge", "isotope": "17O", "quadrupole_coupling_size_MHz": 6.82, "highest_NQR_line_MHz": 2.04}, "O5": {"Vzz_1e21_V_per_m2": 10.1, "asymmetry": 0.48, "Vzz_axis": "at 22° to its shortest bond (to Ge)", "isotope": "17O", "quadrupole_coupling_size_MHz": 6.27, "highest_NQR_line_MHz": 1.81}, "O6": {"Vzz_1e21_V_per_m2": 10.6, "asymmetry": 0.0, "Vzz_axis": "along c (towards a neighbouring Ge)", "isotope": "17O", "quadrupole_coupling_size_MHz": 6.57, "highest_NQR_line_MHz": 1.97}, "O7": {"Vzz_1e21_V_per_m2": 10.1, "asymmetry": 0.48, "Vzz_axis": "at 22° to its shortest bond (to Ge)", "isotope": "17O", "quadrupole_coupling_size_MHz": 6.25, "highest_NQR_line_MHz": 1.8}}}, "ground_state": {"method": "r²SCAN+U", "program": "dft", "energy_above_hull_meV_per_atom": 11, "magnetic_order": "ferromagnetic", "kind_of_order_is_decided_in_this_method": false}, "notes_on_the_results": {"notes": ["By Löwdin's projections, O1's p orbital along the axis of Vzz holds 1.52 electrons, and the two across it 1.79 each on average; O2's p orbital along the axis of Vzz holds 1.52 electrons, and the two across it 1.79 each on average; O4's p orbital along the axis of Vzz holds 1.52 electrons, and the two across it 1.78 each on average. These counts move charge from anions to cations, so they compare only between sites with like neighbours, and to about 0.03 electron. In our tests such counts followed large changes of a gradient, but not always those of about 10%.", "The remaining notes are on the crystal's structure and ground state.", "The crystal's relaxation began in space group P321 with 23 atoms in the primitive cell, and didn't keep that symmetry.", "The magnetic order is undecided, since the lowest states are too close to rank with confidence.", "The gap depends on the order: in r²SCAN+U and on the same k-points, another state, with opposed spins and no net moment, has a gap that is 0.07 eV wider.", "The electrons with a U may settle in several states, and this is the lowest that a search found in this cell."]}, "run_times": {"this_property": ["r²SCAN+U single point with electric field gradients (23 atoms, 128 k-points, spin-polarised): 79 s on 16 vCPUs (AMD EPYC).", "r²SCAN+U single point (23 atoms, 128 k-points, spin-polarised): 81 s on 16 vCPUs (AMD EPYC).", "Together these used 43 vCPU-minutes."]}}